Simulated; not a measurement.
{"formula": "CuAlSe2", "space_group": "I-42d", "property": "point defect", "of": {"defect": "interstitial H"}, "method": {"name": "r²SCAN supercell at one k-point, searched from several starting structures in PBEsol, corrected for its size, and set against HSE06's band edges", "program": "VASP 6.6.1, with our DFT code for the band edges and the permittivity, and pydefect 0.10.1 for the correction", "known_error": "Hydrogen's levels were 0.07 eV from measured ones on average in eight semiconductors; formation energies were 0.5 eV off for Schottky and Frenkel pairs, nearly all in halides, and a like calculation of neutral oxygen vacancies was 0.8 eV off."}, "notes": ["Charges from +1 to −1 were calculated, in a supercell of 48 atoms whose images lie 10.4 Å apart. There, at one k-point, VASP relaxed eleven defect structures with PBEsol, and then, with r²SCAN, the best at each charge that the defect held. A relaxation stops, often at its first step in the second functional, once it is predicted to gain under 4 meV more in the first or 8 meV in the second, and that gain is counted. One that runs out of steps may have up to 50 meV left. The size correction (after Kumagai and Oba) uses a static permittivity of 8.8 to 9.0 by axis.", "H₂ is taken as no richer than at 1000 K and 1 bar, and all else is at 0 K.", "Only a few of its possible places were calculated, so a lower one may have been missed. Only the nearest neighbours are listed, so longer bonds may be left out.", "The remaining notes are on the crystal's structure and ground state.", "r²SCAN puts Cu's and Ag's filled d levels too high, so such a compound's gap is typically 0.6 to 1.1 eV too narrow, and can close."], "values": {"host_band_gap_eV": 2.28, "stable_charges": [1, -1], "transition_levels": [{"charges": "+1/-1", "above_valence_band_eV": 0.94, "below_conduction_band_eV": 1.34}], "formation_energy_with_fermi_level_at_valence_band_top_eV": {"+1": 1.07, "-1": 2.94}, "formation_energy_with_fermi_level_in_mid_gap_eV": 1.8, "growth_for_these_energies": {"favours_the_defect": "most", "chemical_potentials_from_elements_at_0_K_eV": {"H": -0.71}, "in_equilibrium_with": ["H₂ gas at 1000 K and 1 bar"]}}, "structure": {"cell": {"a": 5.595, "c": 11.046}, "sites": [["Cu", "4a", 0, 0, 0], ["Al", "4b", 0, 0, 0.5], ["Se", "8d", 0.2526, 0.25, 0.125]], "relaxed_in": "r²SCAN", "starting_structure": "a measured one from the Crystallography Open Database"}, "ground_state": {"method": "r²SCAN", "program": "our DFT code", "energy_above_hull_meV_per_atom": 0, "magnetic_order": "none"}, "notes_on_the_results": {"notes": ["Aligned by the mean electrostatic potential, HSE06's valence-band top lies 0.70 eV below r²SCAN's, and its conduction-band bottom 0.07 eV above r²SCAN's, whose gap is 1.51 eV with the supercell's settings. Unless it is said below, a deep level stays put while those edges move, so its depth changes by that edge's shift.", "The level (+1/−1) takes more than one electron at once (negative U), and there the charge 0 lies 0.33 eV higher.", "At a charge of +1, it has 1 Se at 1.56 Å and 1 Cu at 1.78 Å. At a charge of −1, it has 2 Al at 1.74 Å.", "The following capture's numbers are only for information, and aren't settled, since one of its two states is never stable. At a charge of 0 the defect can capture an electron from the conduction-band bottom, which frees 1.67 eV. The atoms then move, by 8.0 amu^½ Å in mass-weighted distance, and give 0.72 eV to phonons, so the emission peaks at 0.95 eV. Of that relaxation, 0.08 eV is the correction for the cell's size, mostly for the ions' polarisation beyond it. The motion and its forces are only those within the cell. By the forces that set off that motion, the phonons' mean energy is 63 meV, and so the Huang–Rhys factor is 11. That makes the band 0.50 eV wide at half its height in the cold, and 0.55 eV at 300 K. The two states' parabolas cross 0.31 eV up, which is the classical barrier to capture without light. Any error in HSE06's gap passes into these energies. This capture is at the level (0/−1), 0.61 eV above the valence-band top and 1.67 eV below the conduction-band bottom. That isn't among the levels above, since the state at a charge of 0 misses being stable by 0.33 eV where it comes nearest. In that state the hole traps itself. 54% of its orbital is on one Cu, with 8% on one H and 7% on one Se nearby. The Cu's 4 bonds to Se, of 2.40 to 2.44 Å, change by between −0.02 and +0.42 Å. The Cu moves 0.56 Å relative to those neighbours.", "With the Fermi level at the valence-band top, the formation energy is 2.34 eV at a charge of 0. By these runs that charge is never stable."]}, "run_times": {"this_property": ["Our DFT code, r²SCAN single point (8 atoms, 75 k-points): 9 s on 4 vCPUs (Intel Xeon).", "Our DFT code, HSE06 single point with band energies (8 atoms, 75 k-points, bands at 1 k-point): 74 s on 16 vCPUs (Intel Xeon).", "Our DFT code, r²SCAN single point with band energies (8 atoms, 147 k-points, bands at 4 k-points): 14 s on 4 vCPUs (Intel Xeon).", "Our DFT code, r²SCAN DFPT Γ-point phonons, permittivity and Born charges with their ground state (8 atoms, 5×5×5 k-mesh, 6×6×6 k-mesh for the field's response in a reduced basis): 4.8 min on 16 vCPUs (Intel Xeon).", "pydefect, finite-size charge corrections, 14 runs: 2 to 4 s each on 4 vCPUs, summing to 32 s.", "Its runs, timed or not, include those on the perfect crystal, and any on an element, but not those behind its hull of competing phases."]}}